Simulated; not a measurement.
{"formula": "Ca2ScPt2", "space_group": "C2/c", "property": "orbital make-up of the electronic states", "method": {"name": "r²SCAN, with Löwdin's projections of the states", "program": "our DFT code", "known_error": "In our tests on 61 crystals, our DFT code and VASP agreed within 0.05 eV on a centre and 1 point on a share nine times in ten, but another choice of orbitals often changes a share by 10 to 60% of itself, and typically moves a centre by 0.1 eV, or by 0.3 for an early metal's d and 0.7 for a metal's p."}, "notes": ["Our DFT code projects the states on free atoms' orbitals, made orthogonal by Löwdin's method, and our own script averages over energy, so counts and shares are approximate.", "A shell's centre is the mean energy of the middle 80% of its filled states, over all its element's atoms, and its marks are the means around their 10% and 90% points. Its count includes its share of the bonds, so a formally empty shell has one too.", "Energies are from the Fermi level, and states are counted down to −12 eV, or −17 for Sc 3d. A shell may have gaps between its marks, so its centre is a mean and needn't be a level. Weight in a distant band can pull a mark far out, and the centre too.", "Densities of states are of both spins, and are converged to about 5%, except beside narrow peaks and in dips. Those at the Fermi level are averaged over about 0.1 eV, so beside a steep edge they take in its tail.", "The rest of the states lies in shells that aren't named, such as most elements' outer s, or in no orbital, as between the atoms. Most metals' empty p shells aren't projected on, so their neighbours' counts and shares take in part of that weight.", "The empty d shell of Ca is projected on for the shares, and not for the counts.", "The d shells of Ca and Sc are wide enough to take in part of the neighbours' states, so their weight in the filled states and at the Fermi level can be too high.", "These states are calculated without spin–orbit coupling, which would split Pt 5d."], "values": {"filled_shells": {"Sc 3d": {"electrons_per_atom": 1.8, "centre_eV": -2.38, "lower_mark_eV": -4.3, "upper_mark_eV": -0.3}, "Pt 5d": {"electrons_per_atom": 9.3, "centre_eV": -3.48, "lower_mark_eV": -4.4, "upper_mark_eV": -2.5}}, "states_at_the_fermi_level_per_eV_per_atom": 0.55, "mean_states_per_eV_per_atom_in_ranges_from_the_fermi_level": {"−1.5 to 0 eV": 0.4, "−0.3 to 0 eV": 0.44, "0 to 0.3 eV": 0.68, "0 to 1.5 eV": 0.87}, "shares_at_the_fermi_level_percent": {"Sc 3d": 27, "Ca 3d": 26, "Pt 5d": 9, "the rest": 38}, "states_at_the_fermi_level_per_eV_per_atom_of_its_element": {"Ca 3d": 0.36, "Sc 3d": 0.75, "Pt 5d": 0.12}}, "structure": {"cell": {"a": 11.142, "b": 5.986, "c": 7.392, "beta": 101.86}, "sites": [["Ca", "8f", 0.1509, 0.1249, 0.1446], ["Sc", "4e", 0, 0.5765, 0.25], ["Pt", "8f", 0.1444, 0.3513, 0.5086]], "relaxed_in": "r²SCAN", "starting_structure": "a calculated one from the Alexandria database"}, "ground_state": {"method": "r²SCAN", "program": "our DFT code", "energy_above_hull_meV_per_atom": 55, "magnetic_order": "none"}, "notes_on_the_results": {"notes": ["Within 1.5 eV of the Fermi level the density of states, per eV and atom and averaged over about 0.1 eV, is highest (1.14) at +0.80 eV. Within 1.5 eV of the Fermi level it is lowest (0.32) at −1.45 eV."]}, "run_times": {"this_property": ["Our DFT code, r²SCAN single point with density of states, 2 runs (10 atoms, 245 k-points, 1,521-point k-mesh for the density of states): 46 to 51 s each on 16 vCPUs (AMD EPYC).", "Of these, the runs added for the analysis of the shells (methods run: r²SCAN) used 14 vCPU-minutes.", "Of these, the runs added for the analysis of the Fermi level (methods run: r²SCAN) used 12 vCPU-minutes.", "A calculation may also rest on runs that weren't added for it."]}}